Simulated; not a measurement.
{"formula": "Ca2Ag3", "space_group": "Cmce", "property": "Bader charges", "method": {"name": "r²SCAN, with Bader's analysis of the density", "program": "our DFT code", "known_error": "In our tests on over 100 crystals, our DFT code's and VASP's mean charges of an element differed by 0.01 e in the median, and by about 0.3 e at most, in perchlorates, where our DFT code's match a calculation with all the electrons."}, "notes": ["Sites are numbered by element in the order of the structure's list, and are given only where an element's atoms differ by 0.05 e or more.", "A Bader charge is not an oxidation state: in a salt it's usually smaller, and in an alloy it also counts how the atoms share the space.", "Our own script averages the atoms' charges, and gives any maximum of the density on a bond between two like atoms of a non-metal or metalloid to those atoms.", "Electrons between the atoms, as in an electride, count as an atom's unless the density has a maximum there."], "values": {"mean_charges_e": {"Ca": 1.36, "Ag": -0.91}, "charges_of_unlike_sites_e": {"Ag1": -0.8, "Ag2": -0.96}, "mean_basin_volumes_Å3": {"Ca": 16.1, "Ag": 30.2}}, "structure": {"cell": {"a": 5.772, "b": 9.988, "c": 8.508}, "sites": [["Ca", "8f", 0, 0.159, 0.4035], ["Ag", "4a", 0, 0, 0], ["Ag", "8e", 0.25, 0.4005, 0.25]], "relaxed_in": "r²SCAN", "starting_structure": "a calculated one from the Alexandria database"}, "ground_state": {"method": "r²SCAN", "program": "our DFT code", "energy_above_hull_meV_per_atom": 30, "magnetic_order": "none"}, "run_times": {"this_property": ["Our DFT code, r²SCAN single point with Bader charges (10 atoms, 360 k-points): 33 s on 4 vCPUs (AMD EPYC)."]}}